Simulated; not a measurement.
{"formula": "Ta3TeIBr6", "space_group": "P3m1", "property": "band gap", "method": {"name": "HSE06, without phonons or spin–orbit coupling, but for the values that name the coupling", "program": "dft", "known_error": "We have no test on such crystals, and in our tests on other compounds of early transition metals HSE06 was usually wider than the measured gap, mostly an edge of absorption, by 0.4 to 1.0 eV."}, "notes": ["The change that spin–orbit coupling makes to the gap is from HSE06 made self-consistent with it."], "structure": {"cell": {"a": 7.236, "c": 6.779}, "sites": [["Ta", "3d", 0.1339, 0.8661, 0], ["Te", "1a", 0, 0, 0.3132], ["I", "1b", "1/3", "2/3", 0.7589], ["Br", "3d", 0.5, 0.5, 0.2023], ["Br", "3d", 0.8324, 0.1676, 0.753]], "relaxed_in": "r²SCAN+rVV10", "starting_structure": "a calculated one, made by putting other elements into a structure from the Materials Project or the Crystallography Open Database and relaxing it with the learned potential PET-OMat"}, "values": {"band_gap_eV": 1.46, "gap_type": "direct", "valence_top_at": "M", "conduction_bottom_at": "M", "least_direct_gap_eV": 1.46, "band_gap_with_spin_orbit_eV": 1.46, "least_direct_gap_with_spin_orbit_eV": 1.46}, "ground_state": {"method": "r²SCAN+rVV10", "program": "dft", "energy_above_hull_meV_per_atom": 0, "band_gap_eV": 0.9, "band_gap_with_spin_orbit_eV": 0.91, "magnetic_order": "none"}, "run_times": {"this_property": ["HSE06 single point with band energies, 2 runs (11 atoms): 8 s (18 k-points, bands at 1 k-point) and 32 s (4×4×4 k-mesh, bands at 3 k-points) on 16 vCPUs (AMD EPYC).", "HSE06+SOC single point with band energies (11 atoms, 18 k-points, bands at 1 k-point): 2.7 min on 16 vCPUs (Intel Xeon).", "Together these used 54 vCPU-minutes."]}}